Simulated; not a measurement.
{"series": "On fluorides and fluorinated surfaces, a metal atom takes as many dmae as its valence", "what_changes": "the surface", "about": "These values are gathered from the members' own records, and the series may have further members that aren't given here. A pair of members is compared in the methods that have both. The methods disagree on it if two put it in opposite orders, each by more than any stated margin, and it's otherwise too close to tell if one is within that margin. Signs are counted likewise. A percentage is null where the mean size is within the margin. Agreement between methods doesn't show that they're right.", "quantities": [{"quantity": "the energy to take up the last ligand from its acid, in eV", "methods_and_checks": ["A model of a step in thermal atomic layer etching. Materials and reagents are varied systematically, so this pair needn't be a known or workable etch. Each value is the energy of its equation's right side less the left, so a large positive one is a very unfavourable step. What isn't in square brackets is a gas. Each gas is the one written molecule, though some would condense or form dimers, as those of Al and Ga do strongly. Plane-wave PAW DFT, with no zero-point terms. Learned potentials proposed the structures, r²SCAN+rVV10 converged them, and any other method is a single point on those. RPBE has no dispersion term, so can put a state that dispersion binds, as it does a large adsorbed molecule, far too high. This sort missed our check against the temperatures at which chlorosilanes and TiCl₄ begin to etch fluoride powders, which tests only an order. Over 17 cases, the energy of an atom's whole removal from one flat face in r²SCAN+rVV10 put 28 of 38 like pairs (74%) in the measured order, where the mark was 75% and chance gives 50%. Those cases rest on seven slabs, and no other ligand or sort of surface was tested. With two or more ligands on the atom, one search alone can miss a far lower form. "], "members": [{"member": "GaF₃(01-12) at its fivefold site", "note": "[Ga with 2 dmae] + Hdmae → [Ga with 3 dmae] + HF. With 2 dmae, 1 of the surface's own F has gone to a new site, and that state's energy includes this, on which the methods can differ much. With 3 dmae, 2 of the surface's own F have gone to new sites, and that state's energy includes this, on which the methods can differ much. dmae is 2-dimethylaminoethoxide. By a learned potential, the surface with 2 dmae on its Ga atom and 2 F fewer is metastable by about 0.6 eV. Its own record lists a doubt.", "r²SCAN+rVV10": -0.18, "HSE06-D3(BJ)": 0.0, "rev-vdW-DF2": 0.02, "ωB97M-V": -0.26}, {"member": "InF₃(01-12)", "note": "[In with 2 dmae] + Hdmae → [In with 3 dmae] + HF. With 2 dmae, 1 of the surface's own F has gone to a new site, and that state's energy includes this, on which the methods can differ much. With 3 dmae, 1 of the surface's own F has gone to a new site, and that state's energy includes this, on which the methods can differ much. dmae is 2-dimethylaminoethoxide. Its own record lists a doubt.", "r²SCAN+rVV10": 0.35, "HSE06-D3(BJ)": 0.3, "rev-vdW-DF2": 0.34, "RPBE": 1.29, "ωB97M-V": 0.26}, {"member": "LaF₃(0001)", "note": "[La with 2 dmae] + Hdmae → [La with 3 dmae] + HF. dmae is 2-dimethylaminoethoxide. Its own record lists a doubt.", "r²SCAN+rVV10": 0.03, "HSE06-D3(BJ)": -0.1, "rev-vdW-DF2": 0.09, "RPBE": 1.27, "ωB97M-V": -0.07}, {"member": "LiF(100)", "note": "[surface] + Hdmae → [Li with 1 dmae] + HF. dmae is 2-dimethylaminoethoxide.", "r²SCAN+rVV10": 0.67, "HSE06-D3(BJ)": 0.43, "rev-vdW-DF2": 0.75, "RPBE": 1.43, "ωB97M-V": 0.64}, {"member": "MgF₂(110)", "note": "[Mg with 1 dmae] + Hdmae → [Mg with 2 dmae] + HF. dmae is 2-dimethylaminoethoxide. By a learned potential, the surface with 2 dmae on its Mg atom and 2 F fewer is metastable by about 0.7 eV.", "r²SCAN+rVV10": 0.16, "HSE06-D3(BJ)": 0.12, "RPBE": 1.6, "ωB97M-V": 0.07}, {"member": "ScF₃(100) at its fivefold site", "note": "[Sc with 2 dmae] + Hdmae → [Sc with 3 dmae] + HF. With 2 dmae, 1 of the surface's own F has gone to a new site, and that state's energy includes this, on which the methods can differ much. With 3 dmae, 2 of the surface's own F have gone to new sites, and that state's energy includes this, on which the methods can differ much. dmae is 2-dimethylaminoethoxide. By a learned potential, the surface with 2 dmae on its Sc atom and 2 F fewer is metastable by about 0.3 eV. Its own record lists a doubt.", "r²SCAN+rVV10": -0.35, "HSE06-D3(BJ)": -0.27, "rev-vdW-DF2": -0.16, "RPBE": 1.18, "ωB97M-V": -0.39}, {"member": "SrF₂(111)", "note": "[Sr with 1 dmae] + Hdmae → [Sr with 2 dmae] + HF. dmae is 2-dimethylaminoethoxide. Its own record lists a doubt.", "HSE06-D3(BJ)": 0.18, "rev-vdW-DF2": 0.35, "RPBE": 1.16, "ωB97M-V": 0.28}, {"member": "ZnF₂(110)", "note": "[Zn with 1 dmae] + Hdmae → [Zn with 2 dmae] + HF. dmae is 2-dimethylaminoethoxide. By a learned potential, the surface with 2 dmae on its Zn atom and 2 F fewer is metastable by about 0.2 eV.", "r²SCAN+rVV10": -0.65, "HSE06-D3(BJ)": -0.51, "rev-vdW-DF2": -0.51, "RPBE": 0.87, "ωB97M-V": -0.67}, {"member": "fluorinated bixbyite In₂O₃(111), with 3.4 F per nm²", "note": "[In with 2 dmae] + Hdmae → [In with 3 dmae] + HF. With 2 dmae, 2 of the surface's own F have gone to new sites, and that state's energy includes this, on which the methods can differ much. With 3 dmae, 3 of the surface's own F have gone to new sites, and that state's energy includes this, on which the methods can differ much. dmae is 2-dimethylaminoethoxide. By a learned potential, the surface with 3 dmae on its In atom and 3 F fewer is metastable by about 0.7 eV.", "r²SCAN+rVV10": 0.13, "HSE06-D3(BJ)": -0.03, "ωB97M-V": 0.03}, {"member": "fluorinated wurtzite ZnO(10-10), with 11.9 F per nm²", "note": "[Zn with 1 dmae] + Hdmae → [Zn with 2 dmae] + HF. With 1 dmae, 1 of the surface's own O has changed site. That state's energy includes this, on which the methods can differ much. With 1 dmae, the Zn atom has moved 4.4 Å from its site, and is already partly removed. With 2 dmae, 1 of the surface's own O has changed site. That state's energy includes this, on which the methods can differ much. With 2 dmae, the Zn atom has moved 4.5 Å from its site, and is already partly removed. dmae is 2-dimethylaminoethoxide. The whole face can rebuild to a lower form. Its own record lists a doubt.", "r²SCAN+rVV10": -0.34, "HSE06-D3(BJ)": -0.23, "rev-vdW-DF2": -0.1, "ωB97M-V": -0.34}, {"member": "fluorinated α-Al₂O₃(0001), with 10.2 F per nm²", "note": "[Al with 2 dmae] + Hdmae → [Al with 3 dmae] + HF. It starts from a rebuilt surface, 0.97 eV below the prepared one in r²SCAN+rVV10, in which the Al atom has moved 5.5 Å and has 3 F and 3 O as neighbours. With 3 dmae, 1 of the surface's own F has gone to a new site, and that state's energy includes this, on which the methods can differ much. dmae is 2-dimethylaminoethoxide. Its own record lists a doubt.", "r²SCAN+rVV10": -0.03, "HSE06-D3(BJ)": -0.03, "rev-vdW-DF2": 0.12, "RPBE": 1.58, "ωB97M-V": -0.19}, {"member": "fluorinated α-Al₂O₃(0001), with 15.3 F per nm²", "note": "[Al with 2 dmae] + Hdmae → [Al with 3 dmae] + HF. dmae is 2-dimethylaminoethoxide. By a learned potential, the surface with 3 dmae on its Al atom and 3 F fewer is metastable by about 0.5 eV. Its own record lists a doubt.", "HSE06-D3(BJ)": 0.54, "rev-vdW-DF2": 0.65, "RPBE": 2.0, "ωB97M-V": 0.44}, {"member": "fluorinated β-Ga₂O₃(010), with 11.6 F per nm²", "note": "[Ga with 2 dmae] + Hdmae → [Ga with 3 dmae] + HF. dmae is 2-dimethylaminoethoxide. By a learned potential, the surface with 2 dmae on its Ga atom and 2 F fewer is metastable by about 0.2 eV. The whole face can rebuild to a lower form. Its own record lists a doubt.", "r²SCAN+rVV10": -0.34, "HSE06-D3(BJ)": -0.17, "rev-vdW-DF2": -0.16, "RPBE": 1.46, "ωB97M-V": -0.47}, {"member": "α-AlF₃(01-12) at its fivefold site", "note": "[Al with 2 dmae] + Hdmae → [Al with 3 dmae] + HF. With 2 dmae, 1 of the surface's own F has gone to a new site, and that state's energy includes this, on which the methods can differ much. With 3 dmae, 2 of the surface's own F have gone to new sites, and that state's energy includes this, on which the methods can differ much. dmae is 2-dimethylaminoethoxide. By a learned potential, the surface with 3 dmae on its Al atom and 3 F fewer is metastable by about 0.9 eV. Its own record lists a doubt.", "HSE06-D3(BJ)": 0.47, "rev-vdW-DF2": 0.53, "RPBE": 2.24}, {"member": "α-AlF₃(01-12) at its sixfold site", "note": "[Al with 2 dmae] + Hdmae → [Al with 3 dmae] + HF. With 2 dmae, 1 of the surface's own F has gone to a new site, and that state's energy includes this, on which the methods can differ much. With 3 dmae, 1 of the surface's own F has gone to a new site, and that state's energy includes this, on which the methods can differ much. dmae is 2-dimethylaminoethoxide. By a learned potential, the surface with 3 dmae on its Al atom and 3 F fewer is metastable by about 0.6 eV.", "r²SCAN+rVV10": 0.56, "HSE06-D3(BJ)": 0.55, "rev-vdW-DF2": 0.64, "RPBE": 1.71, "ωB97M-V": 0.47}, {"member": "α-AlF₃(01-12) with one added AlF₃ unit", "note": "[Al with 2 dmae] + Hdmae → [Al with 3 dmae] + HF. dmae is 2-dimethylaminoethoxide.", "r²SCAN+rVV10": 0.0, "HSE06-D3(BJ)": -0.05, "rev-vdW-DF2": 0.01, "RPBE": 0.83, "ωB97M-V": -0.11}]}, {"quantity": "the energy for the atom to leave with its ligands, in eV", "methods_and_checks": ["A model of a step in thermal atomic layer etching. Materials and reagents are varied systematically, so this pair needn't be a known or workable etch. Each value is the energy of its equation's right side less the left, so a large positive one is a very unfavourable step. What isn't in square brackets is a gas. Each gas is the one written molecule, though some would condense or form dimers, as those of Al and Ga do strongly. Plane-wave PAW DFT, with no zero-point terms. Learned potentials proposed the structures, r²SCAN+rVV10 converged them, and any other method is a single point on those. RPBE has no dispersion term, so can put a state that dispersion binds, as it does a large adsorbed molecule, far too high. This sort missed our check against the temperatures at which chlorosilanes and TiCl₄ begin to etch fluoride powders, which tests only an order. Over 17 cases, the energy of an atom's whole removal from one flat face in r²SCAN+rVV10 put 28 of 38 like pairs (74%) in the measured order, where the mark was 75% and chance gives 50%. Those cases rest on seven slabs, and no other ligand or sort of surface was tested. With two or more ligands on the atom, one search alone can miss a far lower form. "], "members": [{"member": "GaF₃(01-12) at its fivefold site", "note": "[Ga with 3 dmae] → [vacancy] + Ga(dmae)₃. With 3 dmae, 2 of the surface's own F have gone to new sites, and that state's energy includes this, on which the methods can differ much. By a learned potential, the surface with 3 dmae on its Ga atom and 3 F fewer is metastable by about 0.3 eV. In r²SCAN+rVV10 the vacancy can heal by 1.1 eV. Its own record lists a doubt.", "r²SCAN+rVV10": 6.78, "HSE06-D3(BJ)": 5.83, "rev-vdW-DF2": 5.35, "ωB97M-V": 6.71}, {"member": "InF₃(01-12)", "note": "[In with 3 dmae] → [vacancy] + In(dmae)₃. With 3 dmae, 1 of the surface's own F has gone to a new site, and that state's energy includes this, on which the methods can differ much. Its own record lists a doubt.", "r²SCAN+rVV10": 4.84, "HSE06-D3(BJ)": 4.55, "rev-vdW-DF2": 3.94, "RPBE": 0.76, "ωB97M-V": 4.85}, {"member": "LaF₃(0001)", "note": "[La with 3 dmae] → [vacancy] + La(dmae)₃. Its own record lists a doubt.", "r²SCAN+rVV10": 7.23, "HSE06-D3(BJ)": 7.08, "rev-vdW-DF2": 6.14, "RPBE": 1.72, "ωB97M-V": 7.63}, {"member": "LiF(100)", "note": "[Li with 1 dmae] → [vacancy] + Li(dmae).", "r²SCAN+rVV10": 3.84, "HSE06-D3(BJ)": 4.1, "rev-vdW-DF2": 3.41, "RPBE": 2.21, "ωB97M-V": 3.79}, {"member": "MgF₂(110)", "note": "[Mg with 2 dmae] → [vacancy] + Mg(dmae)₂. By a learned potential, the surface with 2 dmae on its Mg atom and 2 F fewer is metastable by about 0.7 eV. In r²SCAN+rVV10 the vacancy can heal by 1.0 eV.", "r²SCAN+rVV10": 6.42, "HSE06-D3(BJ)": 6.26, "rev-vdW-DF2": 5.49, "RPBE": 2.61, "ωB97M-V": 6.37}, {"member": "ScF₃(100) at its fivefold site", "note": "[Sc with 3 dmae] → [vacancy] + Sc(dmae)₃. With 3 dmae, 2 of the surface's own F have gone to new sites, and that state's energy includes this, on which the methods can differ much. In r²SCAN+rVV10 the vacancy can heal by 0.5 eV. Its own record lists a doubt.", "r²SCAN+rVV10": 6.54, "HSE06-D3(BJ)": 6.9, "rev-vdW-DF2": 5.94, "RPBE": 3.6, "ωB97M-V": 6.72}, {"member": "SrF₂(111)", "note": "[Sr with 2 dmae] → [vacancy] + Sr(dmae)₂. Its own record lists a doubt.", "r²SCAN+rVV10": 6.7, "HSE06-D3(BJ)": 6.86, "rev-vdW-DF2": 6.11, "RPBE": 4.0, "ωB97M-V": 6.87}, {"member": "ZnF₂(110)", "note": "[Zn with 2 dmae] → [vacancy] + Zn(dmae)₂. By a learned potential, the surface with 2 dmae on its Zn atom and 2 F fewer is metastable by about 0.2 eV. In r²SCAN+rVV10 the vacancy can heal by 0.7 eV.", "r²SCAN+rVV10": 5.45, "HSE06-D3(BJ)": 4.85, "rev-vdW-DF2": 4.42, "RPBE": 1.18, "ωB97M-V": 5.39}, {"member": "fluorinated bixbyite In₂O₃(111), with 3.4 F per nm²", "note": "[In with 3 dmae] → [vacancy] + In(dmae)₃. With 3 dmae, 3 of the surface's own F have gone to new sites, and that state's energy includes this, on which the methods can differ much. By a learned potential, the surface with 3 dmae on its In atom and 3 F fewer is metastable by about 0.7 eV.", "r²SCAN+rVV10": 6.69, "HSE06-D3(BJ)": 6.63, "rev-vdW-DF2": 5.29, "ωB97M-V": 6.96}, {"member": "fluorinated wurtzite ZnO(10-10), with 11.9 F per nm²", "note": "[Zn with 2 dmae] → [vacancy] + Zn(dmae)₂. With 2 dmae, 1 of the surface's own O has changed site. That state's energy includes this, on which the methods can differ much. With 2 dmae, the Zn atom has moved 4.5 Å from its site, and is already partly removed. Around the vacancy, 1 of the surface's own O has changed site. That state's energy includes this, on which the methods can differ much. The whole face can rebuild to a lower form. Its own record lists a doubt.", "r²SCAN+rVV10": 3.95, "HSE06-D3(BJ)": 3.51, "rev-vdW-DF2": 3.03, "ωB97M-V": 3.94}, {"member": "fluorinated α-Al₂O₃(0001), with 10.2 F per nm²", "note": "[Al with 3 dmae] → [vacancy] + Al(dmae)₃. It starts from a rebuilt surface, 0.97 eV below the prepared one in r²SCAN+rVV10, in which the Al atom has moved 5.5 Å and has 3 F and 3 O as neighbours. With 3 dmae, 1 of the surface's own F has gone to a new site, and that state's energy includes this, on which the methods can differ much. Its own record lists a doubt.", "r²SCAN+rVV10": 6.97, "HSE06-D3(BJ)": 6.98, "rev-vdW-DF2": 6.12, "RPBE": 2.28, "ωB97M-V": 7.18}, {"member": "fluorinated α-Al₂O₃(0001), with 15.3 F per nm²", "note": "[Al with 3 dmae] → [vacancy] + Al(dmae)₃. By a learned potential, the surface with 3 dmae on its Al atom and 3 F fewer is metastable by about 0.5 eV. Its own record lists a doubt.", "r²SCAN+rVV10": 3.37, "HSE06-D3(BJ)": 3.48, "rev-vdW-DF2": 2.66, "RPBE": -0.93, "ωB97M-V": 3.61}, {"member": "fluorinated β-Ga₂O₃(010), with 11.6 F per nm²", "note": "[Ga with 3 dmae] → [vacancy] + Ga(dmae)₃. By a learned potential, the surface with 3 dmae on its Ga atom and 3 F fewer is metastable by about 0.2 eV. In r²SCAN+rVV10 the vacancy can heal by 1.2 eV. The whole face can rebuild to a lower form. Its own record lists a doubt.", "r²SCAN+rVV10": 6.83, "HSE06-D3(BJ)": 6.14, "rev-vdW-DF2": 5.56, "RPBE": 0.88, "ωB97M-V": 7.0}, {"member": "α-AlF₃(01-12) at its fivefold site", "note": "[Al with 3 dmae] → [vacancy] + Al(dmae)₃. With 3 dmae, 2 of the surface's own F have gone to new sites, and that state's energy includes this, on which the methods can differ much. By a learned potential, the surface with 3 dmae on its Al atom and 3 F fewer is metastable by about 0.9 eV. In r²SCAN+rVV10 the vacancy can heal by 0.7 eV. Its own record lists a doubt.", "r²SCAN+rVV10": 6.73, "HSE06-D3(BJ)": 5.93, "rev-vdW-DF2": 5.41, "RPBE": 0.59, "ωB97M-V": 6.7}, {"member": "α-AlF₃(01-12) at its sixfold site", "note": "[Al with 3 dmae] → [vacancy] + Al(dmae)₃. With 3 dmae, 1 of the surface's own F has gone to a new site, and that state's energy includes this, on which the methods can differ much. By a learned potential, the surface with 3 dmae on its Al atom and 3 F fewer is metastable by about 0.6 eV. In r²SCAN+rVV10 the vacancy can heal by 0.8 eV.", "r²SCAN+rVV10": 6.53, "HSE06-D3(BJ)": 5.86, "rev-vdW-DF2": 5.34, "RPBE": 1.23, "ωB97M-V": 6.49}, {"member": "α-AlF₃(01-12) with one added AlF₃ unit", "note": "[Al with 3 dmae] → [vacancy] + Al(dmae)₃.", "r²SCAN+rVV10": 5.18, "HSE06-D3(BJ)": 4.68, "rev-vdW-DF2": 4.22, "ωB97M-V": 5.18}]}, {"quantity": "the energy of the whole removal from this site, in eV", "methods_and_checks": ["A model of a step in thermal atomic layer etching. Materials and reagents are varied systematically, so this pair needn't be a known or workable etch. Each value is the energy of its equation's right side less the left, so a large positive one is a very unfavourable step. What isn't in square brackets is a gas. Each gas is the one written molecule, though some would condense or form dimers, as those of Al and Ga do strongly. Plane-wave PAW DFT, with no zero-point terms. Learned potentials proposed the structures, r²SCAN+rVV10 converged them, and any other method is a single point on those. RPBE has no dispersion term, so can put a state that dispersion binds, as it does a large adsorbed molecule, far too high. This sort missed our check against the temperatures at which chlorosilanes and TiCl₄ begin to etch fluoride powders, which tests only an order. Over 17 cases, the energy of an atom's whole removal from one flat face in r²SCAN+rVV10 put 28 of 38 like pairs (74%) in the measured order, where the mark was 75% and chance gives 50%. Those cases rest on seven slabs, and no other ligand or sort of surface was tested. With two or more ligands on the atom, one search alone can miss a far lower form. "], "members": [{"member": "GaF₃(01-12) at its fivefold site", "note": "[surface] + 3 Hdmae → [vacancy] + Ga(dmae)₃ + 3 HF. In r²SCAN+rVV10 the vacancy can heal by 1.1 eV. Its own record lists a doubt.", "r²SCAN+rVV10": 3.97, "HSE06-D3(BJ)": 3.56, "rev-vdW-DF2": 3.12, "RPBE": 2.8, "ωB97M-V": 3.74}, {"member": "InF₃(01-12)", "note": "[surface] + 3 Hdmae → [vacancy] + In(dmae)₃ + 3 HF. Its own record lists a doubt.", "r²SCAN+rVV10": 3.91, "HSE06-D3(BJ)": 3.62, "rev-vdW-DF2": 3.11, "RPBE": 3.1, "ωB97M-V": 3.73}, {"member": "LaF₃(0001)", "note": "[surface] + 3 Hdmae → [vacancy] + La(dmae)₃ + 3 HF. Its own record lists a doubt.", "r²SCAN+rVV10": 6.87, "HSE06-D3(BJ)": 6.38, "rev-vdW-DF2": 5.94, "RPBE": 4.68, "ωB97M-V": 6.98}, {"member": "LiF(100)", "note": "[surface] + Hdmae → [vacancy] + Li(dmae) + HF.", "r²SCAN+rVV10": 4.52, "HSE06-D3(BJ)": 4.53, "rev-vdW-DF2": 4.16, "RPBE": 3.64, "ωB97M-V": 4.43}, {"member": "MgF₂(110)", "note": "[surface] + 2 Hdmae → [vacancy] + Mg(dmae)₂ + 2 HF. In r²SCAN+rVV10 the vacancy can heal by 1.0 eV.", "r²SCAN+rVV10": 6.04, "HSE06-D3(BJ)": 5.77, "rev-vdW-DF2": 5.4, "RPBE": 4.74, "ωB97M-V": 5.83}, {"member": "ScF₃(100) at its fivefold site", "note": "[surface] + 3 Hdmae → [vacancy] + Sc(dmae)₃ + 3 HF. In r²SCAN+rVV10 the vacancy can heal by 0.5 eV. Its own record lists a doubt.", "r²SCAN+rVV10": 4.91, "HSE06-D3(BJ)": 5.48, "rev-vdW-DF2": 4.81, "RPBE": 5.88, "ωB97M-V": 4.91}, {"member": "SrF₂(111)", "note": "[surface] + 2 Hdmae → [vacancy] + Sr(dmae)₂ + 2 HF. Its own record lists a doubt.", "r²SCAN+rVV10": 7.39, "HSE06-D3(BJ)": 7.25, "rev-vdW-DF2": 6.86, "RPBE": 6.19, "ωB97M-V": 7.49}, {"member": "ZnF₂(110)", "note": "[surface] + 2 Hdmae → [vacancy] + Zn(dmae)₂ + 2 HF. In r²SCAN+rVV10 the vacancy can heal by 0.7 eV.", "r²SCAN+rVV10": 3.59, "HSE06-D3(BJ)": 3.25, "rev-vdW-DF2": 2.84, "RPBE": 2.15, "ωB97M-V": 3.5}, {"member": "fluorinated bixbyite In₂O₃(111), with 3.4 F per nm²", "note": "[surface] + 3 Hdmae → [vacancy] + In(dmae)₃ + 3 HF.", "r²SCAN+rVV10": 5.7, "HSE06-D3(BJ)": 5.38, "rev-vdW-DF2": 4.81, "RPBE": 4.48, "ωB97M-V": 5.74}, {"member": "fluorinated wurtzite ZnO(10-10), with 11.9 F per nm²", "note": "[surface] + 2 Hdmae → [vacancy] + Zn(dmae)₂ + 2 HF. Around the vacancy, 1 of the surface's own O has changed site. That state's energy includes this, on which the methods can differ much. The whole face can rebuild to a lower form. Its own record lists a doubt.", "r²SCAN+rVV10": 2.32, "HSE06-D3(BJ)": 2.26, "rev-vdW-DF2": 1.96, "RPBE": 1.74, "ωB97M-V": 2.32}, {"member": "fluorinated α-Al₂O₃(0001), with 10.2 F per nm²", "note": "[surface] + 3 Hdmae → [vacancy] + Al(dmae)₃ + 3 HF. It starts from a rebuilt surface, 0.97 eV below the prepared one in r²SCAN+rVV10, in which the Al atom has moved 5.5 Å and has 3 F and 3 O as neighbours. Its own record lists a doubt.", "r²SCAN+rVV10": 4.22, "HSE06-D3(BJ)": 4.09, "rev-vdW-DF2": 3.8, "RPBE": 3.81, "ωB97M-V": 4.0}, {"member": "fluorinated α-Al₂O₃(0001), with 15.3 F per nm²", "note": "[surface] + 3 Hdmae → [vacancy] + Al(dmae)₃ + 3 HF. Its own record lists a doubt.", "r²SCAN+rVV10": 4.62, "HSE06-D3(BJ)": 4.4, "rev-vdW-DF2": 3.92, "RPBE": 3.4, "ωB97M-V": 4.36}, {"member": "fluorinated β-Ga₂O₃(010), with 11.6 F per nm²", "note": "[surface] + 3 Hdmae → [vacancy] + Ga(dmae)₃ + 3 HF. In r²SCAN+rVV10 the vacancy can heal by 1.2 eV. The whole face can rebuild to a lower form. Its own record lists a doubt.", "r²SCAN+rVV10": 4.18, "HSE06-D3(BJ)": 3.68, "rev-vdW-DF2": 3.37, "RPBE": 2.73, "ωB97M-V": 4.09}, {"member": "α-AlF₃(01-12) at its fivefold site", "note": "[surface] + 3 Hdmae → [vacancy] + Al(dmae)₃ + 3 HF. In r²SCAN+rVV10 the vacancy can heal by 0.7 eV. Its own record lists a doubt.", "r²SCAN+rVV10": 5.46, "HSE06-D3(BJ)": 5.03, "rev-vdW-DF2": 4.67, "RPBE": 4.19, "ωB97M-V": 5.16}, {"member": "α-AlF₃(01-12) at its sixfold site", "note": "[surface] + 3 Hdmae → [vacancy] + Al(dmae)₃ + 3 HF. In r²SCAN+rVV10 the vacancy can heal by 0.8 eV.", "r²SCAN+rVV10": 5.53, "HSE06-D3(BJ)": 5.1, "rev-vdW-DF2": 4.73, "RPBE": 4.27, "ωB97M-V": 5.22}, {"member": "α-AlF₃(01-12) with one added AlF₃ unit", "note": "[surface] + 3 Hdmae → [vacancy] + Al(dmae)₃ + 3 HF.", "r²SCAN+rVV10": 3.28, "HSE06-D3(BJ)": 2.99, "rev-vdW-DF2": 2.77, "RPBE": 2.77, "ωB97M-V": 3.01}], "agreement": {"margin": 0.03, "all methods but RPBE": {"on_each_member's_sign": {"agree": 16, "disagree": 0}, "on_each_pair's_order": {"agree": 114, "disagree": 6}}, "all methods": {"on_each_member's_sign": {"agree": 16, "disagree": 0}, "on_each_pair's_order": {"agree": 104, "disagree": 15, "too_close_to_tell": 1}}, "HSE06-D3(BJ) against r²SCAN+rVV10": {"on_each_member's_sign": {"agree": 16, "disagree": 0}, "on_each_pair's_order": {"agree": 115, "disagree": 5}, "mean_difference": -0.234, "mean_absolute_difference_as_percent_of_the_mean_size": 6.4, "mean_absolute_difference_in_changes_between_members_as_percent_of_their_mean_size": 17.3}, "rev-vdW-DF2 against r²SCAN+rVV10": {"on_each_member's_sign": {"agree": 16, "disagree": 0}, "on_each_pair's_order": {"agree": 115, "disagree": 3, "too_close_to_tell": 2}, "mean_difference": -0.64, "mean_absolute_difference_as_percent_of_the_mean_size": 13.4, "mean_absolute_difference_in_changes_between_members_as_percent_of_their_mean_size": 17.3}, "ωB97M-V against r²SCAN+rVV10": {"on_each_member's_sign": {"agree": 16, "disagree": 0}, "on_each_pair's_order": {"agree": 117, "disagree": 2, "too_close_to_tell": 1}, "mean_difference": -0.125, "mean_absolute_difference_as_percent_of_the_mean_size": 3.3, "mean_absolute_difference_in_changes_between_members_as_percent_of_their_mean_size": 10.8}, "RPBE against r²SCAN+rVV10": {"on_each_member's_sign": {"agree": 16, "disagree": 0}, "on_each_pair's_order": {"agree": 105, "disagree": 14, "too_close_to_tell": 1}, "mean_difference": -0.996, "mean_absolute_difference_as_percent_of_the_mean_size": 23.4, "mean_absolute_difference_in_changes_between_members_as_percent_of_their_mean_size": 44.8}}}, {"quantity": "the energy of the whole removal from the bulk crystal, in eV", "methods_and_checks": ["A model of a step in thermal atomic layer etching. Materials and reagents are varied systematically, so this pair needn't be a known or workable etch. Each value is the energy of its equation's right side less the left, so a large positive one is a very unfavourable step. What isn't in square brackets is a gas. Each gas is the one written molecule, though some would condense or form dimers, as those of Al and Ga do strongly. Plane-wave PAW DFT, with no zero-point terms. Learned potentials proposed the structures, r²SCAN+rVV10 converged them, and any other method is a single point on those. RPBE has no dispersion term, so can put a state that dispersion binds, as it does a large adsorbed molecule, far too high. This sort missed our check against the temperatures at which chlorosilanes and TiCl₄ begin to etch fluoride powders, which tests only an order. Over 17 cases, the energy of an atom's whole removal from one flat face in r²SCAN+rVV10 put 28 of 38 like pairs (74%) in the measured order, where the mark was 75% and chance gives 50%. Those cases rest on seven slabs, and no other ligand or sort of surface was tested. With two or more ligands on the atom, one search alone can miss a far lower form. "], "members": [{"member": "GaF₃(01-12) at its fivefold site", "note": "[Ga's share of the crystal] + 3 Hdmae → Ga(dmae)₃ + 3 HF. It doesn't depend on the face. Its own record lists a doubt.", "r²SCAN+rVV10": 2.14, "HSE06-D3(BJ)": 1.86, "rev-vdW-DF2": 1.6, "RPBE": 1.66, "ωB97M-V": 1.94}, {"member": "InF₃(01-12)", "note": "[In's share of the crystal] + 3 Hdmae → In(dmae)₃ + 3 HF. It doesn't depend on the face. Its own record lists a doubt.", "r²SCAN+rVV10": 2.72, "HSE06-D3(BJ)": 2.54, "rev-vdW-DF2": 2.2, "RPBE": 2.55, "ωB97M-V": 2.57}, {"member": "LaF₃(0001)", "note": "[La's share of the crystal] + 3 Hdmae → La(dmae)₃ + 3 HF. It doesn't depend on the face. Its own record lists a doubt.", "r²SCAN+rVV10": 5.14, "HSE06-D3(BJ)": 4.91, "rev-vdW-DF2": 4.55, "RPBE": 4.02, "ωB97M-V": 5.21}, {"member": "LiF(100)", "note": "[Li's share of the crystal] + Hdmae → Li(dmae) + HF. It doesn't depend on the face.", "r²SCAN+rVV10": 3.35, "HSE06-D3(BJ)": 3.43, "rev-vdW-DF2": 3.1, "RPBE": 2.73, "ωB97M-V": 3.29}, {"member": "MgF₂(110)", "note": "[Mg's share of the crystal] + 2 Hdmae → Mg(dmae)₂ + 2 HF. It doesn't depend on the face.", "r²SCAN+rVV10": 4.2, "HSE06-D3(BJ)": 4.06, "rev-vdW-DF2": 3.8, "RPBE": 3.41, "ωB97M-V": 4.06}, {"member": "ScF₃(100) at its fivefold site", "note": "[Sc's share of the crystal] + 3 Hdmae → Sc(dmae)₃ + 3 HF. It doesn't depend on the face. Its own record lists a doubt.", "r²SCAN+rVV10": 3.63, "HSE06-D3(BJ)": 3.64, "rev-vdW-DF2": 3.3, "RPBE": 3.79, "ωB97M-V": 3.6}, {"member": "SrF₂(111)", "note": "[Sr's share of the crystal] + 2 Hdmae → Sr(dmae)₂ + 2 HF. It doesn't depend on the face. Its own record lists a doubt.", "r²SCAN+rVV10": 5.24, "HSE06-D3(BJ)": 5.18, "rev-vdW-DF2": 4.84, "RPBE": 4.43, "ωB97M-V": 5.25}, {"member": "ZnF₂(110)", "note": "[Zn's share of the crystal] + 2 Hdmae → Zn(dmae)₂ + 2 HF. It doesn't depend on the face.", "r²SCAN+rVV10": 2.41, "HSE06-D3(BJ)": 2.24, "rev-vdW-DF2": 1.91, "RPBE": 1.6, "ωB97M-V": 2.37}, {"member": "α-AlF₃(01-12) at its fivefold site", "note": "[Al's share of the crystal] + 3 Hdmae → Al(dmae)₃ + 3 HF. It doesn't depend on the face. Its own record lists a doubt.", "r²SCAN+rVV10": 3.2, "HSE06-D3(BJ)": 2.94, "rev-vdW-DF2": 2.74, "RPBE": 2.77, "ωB97M-V": 2.95}, {"member": "α-AlF₃(01-12) at its sixfold site", "note": "[Al's share of the crystal] + 3 Hdmae → Al(dmae)₃ + 3 HF. It doesn't depend on the face.", "r²SCAN+rVV10": 3.2, "HSE06-D3(BJ)": 2.94, "rev-vdW-DF2": 2.74, "RPBE": 2.77, "ωB97M-V": 2.95}, {"member": "α-AlF₃(01-12) with one added AlF₃ unit", "note": "[Al's share of the crystal] + 3 Hdmae → Al(dmae)₃ + 3 HF. It doesn't depend on the face.", "r²SCAN+rVV10": 3.2, "HSE06-D3(BJ)": 2.94, "rev-vdW-DF2": 2.74, "RPBE": 2.77, "ωB97M-V": 2.95}], "agreement": {"margin": 0.03, "all methods but RPBE": {"on_each_member's_sign": {"agree": 11, "disagree": 0}, "on_each_pair's_order": {"agree": 52, "disagree": 0, "too_close_to_tell": 3}}, "all methods": {"on_each_member's_sign": {"agree": 11, "disagree": 0}, "on_each_pair's_order": {"agree": 47, "disagree": 5, "too_close_to_tell": 3}}, "HSE06-D3(BJ) against r²SCAN+rVV10": {"on_each_member's_sign": {"agree": 11, "disagree": 0}, "on_each_pair's_order": {"agree": 52, "disagree": 0, "too_close_to_tell": 3}, "mean_difference": -0.159, "mean_absolute_difference_as_percent_of_the_mean_size": 5.0, "mean_absolute_difference_in_changes_between_members_as_percent_of_their_mean_size": 11.9}, "rev-vdW-DF2 against r²SCAN+rVV10": {"on_each_member's_sign": {"agree": 11, "disagree": 0}, "on_each_pair's_order": {"agree": 52, "disagree": 0, "too_close_to_tell": 3}, "mean_difference": -0.446, "mean_absolute_difference_as_percent_of_the_mean_size": 12.8, "mean_absolute_difference_in_changes_between_members_as_percent_of_their_mean_size": 9.7}, "ωB97M-V against r²SCAN+rVV10": {"on_each_member's_sign": {"agree": 11, "disagree": 0}, "on_each_pair's_order": {"agree": 52, "disagree": 0, "too_close_to_tell": 3}, "mean_difference": -0.117, "mean_absolute_difference_as_percent_of_the_mean_size": 3.8, "mean_absolute_difference_in_changes_between_members_as_percent_of_their_mean_size": 11.6}, "RPBE against r²SCAN+rVV10": {"on_each_member's_sign": {"agree": 11, "disagree": 0}, "on_each_pair's_order": {"agree": 47, "disagree": 5, "too_close_to_tell": 3}, "mean_difference": -0.539, "mean_absolute_difference_as_percent_of_the_mean_size": 16.3, "mean_absolute_difference_in_changes_between_members_as_percent_of_their_mean_size": 34.5}}}]}